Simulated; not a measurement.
{"formula": "C6H5ClIN", "space_group": "P2_12_12_1", "property": "Bader charges", "method": {"name": "r²SCAN+rVV10, with Bader's analysis of the density", "program": "our DFT code", "known_error": "In our tests on over 100 crystals, our DFT code's and VASP's mean charges of an element differed by 0.01 e in the median, and by about 0.3 e at most, in perchlorates, where our DFT code's match a calculation with all the electrons."}, "notes": ["Sites are numbered by element in the order of the structure's list, and are given only where an element's atoms differ by 0.05 e or more.", "A Bader charge is not an oxidation state: in a salt it's usually smaller, and in an alloy it also counts how the atoms share the space.", "Our own script averages the atoms' charges, and gives any maximum of the density on a bond between two like atoms of a non-metal or metalloid to those atoms.", "The values leave out spin–orbit coupling.", "The remaining notes are on the crystal's structure and ground state.", "In a crystal of molecules, the gap in r²SCAN+rVV10 was typically 35 to 45% narrower than by G₀W₀ in our tests."], "structure": {"cell": {"a": 4.093, "b": 11.256, "c": 15.711}, "sites": [["C", "4a", 0.0227, 0.0363, 0.4771], ["C", "4a", 0.0422, 0.5929, 0.1685], ["C", "4a", 0.0789, 0.1171, 0.412], ["C", "4a", 0.1511, 0.4305, 0.0364], ["C", "4a", 0.2142, 0.4892, 0.1847], ["C", "4a", 0.2333, 0.5906, 0.6191], ["H", "4a", 0.0933, 0.6708, 0.631], ["H", "4a", 0.1134, 0.711, 0.4862], ["H", "4a", 0.2161, 0.1977, 0.4236], ["H", "4a", 0.19, 0.5286, 0.7477], ["H", "4a", 0.2012, 0.3773, 0.9133], ["N", "4a", 0.1985, 0.3457, 0.9737], ["I", "4a", 0.2032, 0.0791, 0.5983], ["Cl", "4a", 0.0203, 0.1962, 0.2505]], "relaxed_in": "r²SCAN+rVV10", "starting_structure": "a measured one from the Crystallography Open Database"}, "values": {"mean_charges_e": {"C": 0.05, "H": 0.22, "N": -1.25, "I": 0.12, "Cl": -0.28}, "charges_of_unlike_sites_e": {"C1": -0.25, "C2": 0.04, "C3": 0.05, "C4": 0.47, "C5": 0.01, "C6": -0.02, "H1": 0.06, "H2": 0.45, "H3": 0.09, "H4": 0.08, "H5": 0.42}, "mean_basin_volumes_Å3": {"C": 10.5, "H": 5.5, "N": 15.8, "I": 42.6, "Cl": 31.9}}, "ground_state": {"method": "r²SCAN+rVV10", "program": "our DFT code", "energy_above_hull_meV_per_atom": 293, "magnetic_order": "none"}, "run_times": {"this_property": ["Our DFT code, r²SCAN+rVV10 single point with Bader charges (56 atoms, 60 k-points): 37 s on 16 vCPUs (Intel Xeon)."]}}